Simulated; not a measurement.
{"formula": "BaAlSiH", "space_group": "P3m1", "property": "spontaneous polarisation and its reversal", "method": {"name": "r²SCAN, with a search for a non-polar structure from which the Berry phase could be followed, at 0 K", "program": "The DFT code, with our own scripts for that search", "known_error": "In our tests on eight crystals a second program repeated the reference's energy within about 4 meV per atom, but those references all had sound paths to their crystals, and lay less than 200 meV per atom above them."}, "notes": ["The reference was relaxed with its symmetry held, and is given with its own axes, origin and order of sites."], "caution": "Some of these results are doubtful; see the notes after them.", "values": {"spontaneous_polarisation_μC_per_cm2": null, "switching_barrier_upper_bound_meV_per_atom": null, "polar_well_depth_upper_bound_meV_per_atom": null, "ideal_switching_field_upper_bound_MV_per_cm": null, "reference_energy_above_the_crystal_meV_per_atom": 104, "reference_structure": {"space_group": "P-6m2", "cell": {"a": 4.343, "c": 5.08}, "sites": [["Ba", "1a", 0, 0, 0], ["Al", "1d", "1/3", "2/3", 0.5], ["Si", "1f", "2/3", "1/3", 0.5], ["H", "1c", "1/3", "2/3", 0]]}}, "structure": {"cell": {"a": 4.318, "c": 5.257}, "sites": [["Ba", "1a", 0, 0, 0], ["Al", "1b", "1/3", "2/3", 0.4622], ["Si", "1c", "2/3", "1/3", 0.5419], ["H", "1b", "1/3", "2/3", 0.1338]], "relaxed_in": "r²SCAN", "starting_structure": "a calculated one from the Materials Project"}, "ground_state": {"method": "r²SCAN", "program": "dft", "energy_above_hull_meV_per_atom": 0, "magnetic_order": "none"}, "notes_on_the_results": {"notes": ["No polarisation or barrier is given. The reference is a non-polar structure halfway to the reversed crystal, but it has no gap, or one under 0.15 eV, in r²SCAN (whose gaps are usually too narrow). Each atom is taken straight to a nearby place of its kind in the reversed copy, so routes on which a group turns far, and most on which layers slide, aren't tried.", "With no path to it, a reference this high says little of how firmly the crystal is polar, and no depth is given for the polar well.", "The search went on to far references, which take a large shear, or a shift of over 1.2 Å for some atom or 0.56 Å as a root mean square, but any that DFT was given couldn't be relaxed, or changed too far as it relaxed.", "The remaining notes are on the crystal's structure and ground state.", "At its size, the gap in r²SCAN is typically 20 to 40% too narrow, by our tests, and can be under half the real one."]}, "run_times": {"this_property": ["r²SCAN relaxation, 3 runs (4 atoms): from 7 s (135 k-points, 5 steps) to 13 s (120 k-points, 12 steps) on 4 vCPUs (AMD EPYC), summing to 27 s.", "r²SCAN relaxation, 4 runs (4 atoms): from 10 s (2,925 k-points, 4 steps) to 31 s (2,156 k-points, 7 steps) on 16 vCPUs (AMD EPYC), summing to 66 s.", "Together these used 19 vCPU-minutes."]}}